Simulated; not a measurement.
{"formula": "Cu2Ga2Se3S", "space_group": "C2", "property": "point defect", "of": {"defect": "S vacancy"}, "method": {"name": "HSE06 supercell at one k-point, with the atoms held where r²SCAN left them after a search in PBEsol, and corrected for its size", "program": "VASP 6.6.1, with our DFT code for the band gap and the permittivities, and pydefect 0.10.1 for the correction", "known_error": "Seven anion vacancies' levels were 0.5 eV from measured ones on average."}, "notes": ["Charges from +2 to −2 were calculated, in a supercell of 48 atoms whose images lie 10.3 Å apart. There, at one mean-value k-point, away from Γ, VASP relaxed twelve defect structures with PBEsol, and then, with r²SCAN, the best at each charge that the defect held. A relaxation stops, often at its first step in the second functional, once it is predicted to gain under 4 meV more in the first or 8 meV in the second, and that gain is counted. One that runs out of steps may have up to 50 meV left. The size correction (after Kumagai and Oba) uses a static permittivity of 11.0 to 11.8 by axis.", "The remaining notes are on the crystal's structure and ground state.", "r²SCAN puts Cu's and Ag's filled d levels too high, so such a compound's gap is typically 0.6 to 1.1 eV too narrow, and can close."], "caution": "Some of these results are doubtful; see the notes after them.", "values": {"host_band_gap_eV": 1.54, "stable_charges": null, "transition_levels": [{"charges": "0/-1", "above_valence_band_eV": null, "below_conduction_band_eV": null}, {"charges": "-1/-2", "above_valence_band_eV": 1.41, "below_conduction_band_eV": 0.13}]}, "structure": {"cell": {"a": 12.236, "b": 5.542, "c": 5.526, "beta": 116.53}, "sites": [["Cu", "4c", 0.1177, 0, 0.8518], ["Ga", "4c", 0.1232, 0.4804, 0.3787], ["Se", "2a", 0, 0.7396, 0], ["Se", "4c", 0.2502, 0.735, 0.7568], ["S", "2b", 0, 0.2409, 0.5]], "relaxed_in": "r²SCAN", "starting_structure": "a calculated one from the Open Quantum Materials Database"}, "ground_state": {"method": "r²SCAN", "program": "our DFT code", "energy_above_hull_meV_per_atom": 4, "magnetic_order": "none"}, "notes_on_the_results": {"notes": ["VASP then ran HSE06 on three of the defect's structures and on the perfect cell, with the atoms held. Those are the states that were stable in r²SCAN or might become so, and the hybrid hasn't tested any other charge. The valence-band top is the perfect cell's highest level, moved by r²SCAN's step from its k-point to the true top, and the gap of 1.5 eV is HSE06's by our DFT code.", "The study in r²SCAN has these doubts. At a charge of 0 the search missed a lower structure, that of the next charge, so its energy and levels aren't settled. That charge may be the lowest in mid-gap, so the energy there isn't settled. The hybrid ran only on its structures, so a level beside a charge of 0 isn't settled here either.", "As the Fermi level rises through the gap, the defect's charge seems to go from 0 to −1, then −2. (0/−1) isn't settled, and came out 0.98 eV above the valence-band top and 0.56 eV below the conduction-band bottom. (−1/−2) lies 1.41 eV above the valence-band top and 0.13 eV below the conduction-band bottom. No positive state was found to be stable in the gap.", "Counting from the valence-band top, the study from r²SCAN's energies, in the same gap, has (0/−1) at 0.83 eV; (−1/−2) at 1.49 eV. Not all of that study's levels are settled.", "At a charge of 0, its 2 nearest Cu (at first 2.27 Å away) move about 0.05 Å inwards, and its 2 nearest Ga (at first 2.32 Å away) move about 0.55 Å inwards. At a charge of −1, with one unpaired electron and 65% of the atoms' spin on two Ga, two Se and two Cu, its 2 nearest Cu (at first 2.27 Å away) move about 0.75 Å inwards, and its 2 nearest Ga (at first 2.32 Å away) move about 0.45 Å inwards. At a charge of −2, its 2 nearest Cu (at first 2.27 Å away) move about 0.8 Å inwards, and its 2 nearest Ga (at first 2.32 Å away) move about 0.45 Å inwards.", "That near the conduction-band bottom, and at so high a charge, (−1/−2) may not lie in the gap at all, given the error of the correction for the cell's size."]}, "run_times": {"this_property": ["Our DFT code, r²SCAN single point (8 atoms, 60 k-points): 14 s on 4 vCPUs (AMD EPYC).", "Our DFT code, HSE06 single point (8 atoms, 5×5×5 k-mesh): 1.7 min on 16 vCPUs (AMD EPYC).", "Our DFT code, r²SCAN single point with band energies (8 atoms, 135 k-points, bands at 4 k-points): 16 s on 4 vCPUs (AMD EPYC).", "Our DFT code, r²SCAN DFPT Γ-point phonons, permittivity and Born charges with their ground state (8 atoms, 245 k-points, further k-points of its own for the field's response): 2.4 min on 16 vCPUs (AMD EPYC).", "pydefect, finite-size charge corrections, 13 runs: 1 to 4 s each on 4 vCPUs, summing to 27 s.", "Its runs, timed or not, include those on the perfect crystal, and the semilocal search for the defect's structures."]}}